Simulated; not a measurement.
{"material": "amorphous Si₇₇Ti₂₃ oxide", "nominal_atomic_percent": {"O": 66.67, "Si": 25.67, "Ti": 7.67}, "how_its_cells_were_made": "The learned potential PET-MAD-S 1.6 cooled 6 melts of about 102 atoms (starting temperature 4000 to 4400 K) at 89 to 97 K/ps, with its pressure corrected to DFT's, to 45% of their starting temperature, and then to 300 K in a few ps. VASP, in r²SCAN+rVV10 without spin, then relaxed each glass's atoms and volume at 0 K. Springs kept the hot anions from pairing. So fast a quench leaves more disorder than a real glass has, and the composition may really crystallise or unmix.", "cell": "Number 5 of 6. One cell's values scatter about the glass's.", "atoms_in_the_cell": {"O": 68, "Si": 26, "Ti": 8}, "structure": {"method": "A learned potential's quench, last relaxed in r²SCAN+rVV10 by our DFT code.", "cubic_cell_side_angstrom": 11.411, "positions_angstrom": {"O": [[6.2, 9.04, 7.54], [1.4, 1.72, 1.98], [10.54, 6.68, 1.42], [9.38, 1.09, 9.36], [4.5, 4.7, 5.18], [0.76, 4.65, 8.32], [5.93, 2.61, 5.63], [5.48, 10.87, 9.24], [10.12, 5.44, 10.55], [10.15, 8.0, 7.67], [9.29, 8.64, 2.7], [2.4, 10.96, 8.96], [0.56, 3.5, 0.1], [1.82, 2.16, 8.7], [10.05, 0.07, 7.05], [1.15, 8.36, 8.7], [10.61, 7.92, 10.4], [1.68, 8.92, 2.68], [5.89, 7.1, 3.1], [2.34, 8.02, 4.92], [1.69, 2.15, 4.79], [3.36, 9.18, 7.04], [5.24, 1.76, 7.99], [11.28, 3.83, 3.97], [6.3, 4.7, 7.19], [4.94, 8.36, 5.19], [11.22, 3.14, 6.5], [8.35, 6.0, 2.79], [10.11, 2.1, 2.04], [3.03, 3.98, 7.24], [3.14, 6.67, 2.76], [7.74, 5.22, 9.41], [8.71, 3.31, 10.96], [3.68, 1.1, 6.0], [9.02, 11.28, 3.14], [6.03, 0.06, 6.07], [3.9, 8.33, 9.77], [8.7, 0.44, 0.63], [3.48, 6.54, 6.67], [5.93, 4.85, 2.19], [10.29, 5.58, 6.67], [0.57, 6.59, 3.62], [4.3, 9.34, 2.79], [10.65, 10.14, 9.15], [8.08, 10.41, 8.73], [6.77, 9.45, 3.93], [1.96, 4.99, 5.04], [2.71, 11.11, 3.99], [9.46, 7.41, 5.04], [10.68, 1.26, 4.83], [1.14, 6.31, 11.23], [7.93, 6.72, 7.21], [5.15, 6.9, 0.17], [3.86, 1.33, 10.19], [2.53, 10.87, 1.37], [1.18, 11.4, 6.11], [1.31, 0.81, 10.93], [5.67, 6.57, 8.88], [9.69, 3.8, 8.53], [8.28, 9.86, 5.88], [1.41, 4.55, 2.24], [3.59, 4.68, 0.9], [6.53, 8.67, 10.13], [2.77, 4.32, 9.89], [10.68, 10.05, 4.86], [6.96, 4.97, 4.66], [11.19, 11.18, 1.45], [6.52, 1.59, 10.31]], "Si": [[5.21, 1.4, 6.42], [2.1, 3.75, 8.55], [1.23, 0.39, 1.06], [0.14, 2.59, 5.05], [2.83, 10.08, 2.75], [9.53, 11.12, 8.54], [6.93, 5.84, 8.16], [9.76, 0.52, 1.86], [6.84, 5.69, 3.21], [5.46, 8.57, 3.62], [6.62, 9.76, 8.92], [10.99, 11.34, 5.75], [1.97, 7.53, 3.44], [3.53, 8.0, 5.99], [2.34, 0.98, 9.7], [9.07, 4.45, 9.89], [10.81, 4.32, 7.51], [5.28, 1.05, 9.45], [2.34, 0.7, 5.22], [9.44, 6.98, 6.61], [5.31, 7.57, 10.11], [10.97, 8.57, 8.96], [3.22, 5.05, 6.06], [10.94, 6.61, 11.28], [5.96, 4.22, 5.69], [1.04, 5.0, 3.73]], "Ti": [[8.29, 1.58, 10.7], [1.96, 4.72, 0.06], [6.55, 9.78, 5.91], [0.24, 3.06, 1.8], [2.73, 9.22, 8.73], [4.55, 5.94, 1.61], [9.81, 7.03, 3.08], [9.01, 9.77, 4.14]]}}, "density": {"method": "The volume that VASP's r²SCAN+rVV10 gave after the learned potential's quench.", "known_error": "It was 4% from the measured density (root mean square) in 45 oxide glasses and dense films.", "g_per_cm3": 2.46}, "thermal_conductivity": {"method": "Calculated by the harmonic theory of Allen and Feldman, in r²SCAN+rVV10 without spin, by our plane-wave PAW DFT code. That relaxed the cell's atoms again at its volume, to 0.003 eV/Å, and found its force constants by perturbation theory, at 500 eV and Γ. They were interpolated to 4×4×4 wavevectors, with the long-ranged forces of the Born charges. A mode's diffusivity sums its couplings to the others by the heat flux, and we gave that sum's delta function a Gaussian's standard deviation of 1.4 meV, which is four spacings of the lower half of the modes. The modes have Bose–Einstein statistics, and the structure is frozen at every temperature. Anharmonicity, the long free paths of sound waves, any electrons' heat and a film's interfaces are left out.", "known_error": "It usually reads low, and it failed its check on films. For about 55 bulk oxide glasses at room temperature, it gave a median 0.8 of the measured value, and 0.65 to 1.1 for eight in ten. About a quarter of those were measured as diffusivities, which we multiplied by our own heat capacities. For 19 oxide and nitride films the median was 0.8 too, but that range was 0.5 to 1.6, and it predicted the changes between one laboratory's films no better than assuming none. In–Zn and In–Ga–Zn oxides read 0.45 to 0.75, and no oxide of Hf or Zr could be checked. Other temperatures are nearly unchecked, and the cold values can be much lower still, as Si₃N₄'s was at 100 K.", "cautions": ["Some of these results are doubtful; see the notes after them."], "at_300_k_w_per_m_k": 0.865, "along_x_y_and_z_at_300_k_w_per_m_k": [0.822, 0.899, 0.873], "by_temperature_w_per_m_k": {"100 K": 0.453, "150 K": 0.616, "200 K": 0.727, "250 K": 0.805, "300 K": 0.865, "400 K": 0.947, "500 K": 0.999, "600 K": 1.03}, "notes_on_the_results": {"cautions": ["In this cell, some interpolated modes away from Γ are imaginary, and are left out."]}}, "dielectric_response": {"method": "Perturbation theory in r²SCAN+rVV10 by our DFT code, on a shifted 2×2×2 mesh, with the ions' part from the harmonic modes at Γ. One soft mode can dominate that part in a cell.", "known_error": "These weren't themselves checked against measurements. In 356 oxide cells both constants were a median 2% above those of a method in VASP, whose static constant erred by about 25% against measured oxides. That one was 1.6 to 1.8 times too high for five of nine films with much La or Zr, and only 0.4 to 0.6 of the four highest measured constants, those of Nb₂O₅, SrTa₂O₆, LaLuO₃ and a bismuth borate.", "electronic_dielectric_constant": 2.56, "static_dielectric_constant": 5.41, "mean_born_charges_e": {"O": -1.78, "Si": 3.46, "Ti": 3.94}}, "run_times": ["r²SCAN+rVV10 relaxation, perturbation theory with a field and Allen–Feldman sums in our DFT code (102 atoms): 502 s on 16 vCPUs (AMD EPYC)."]}